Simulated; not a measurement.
{"formula": "MgZr4In", "space_group": "Cmmm", "property": "relaxed structure and formation energy", "method": {"name": "r²SCAN", "program": "dft", "known_error": "On alloys and other crystals with few anions or none in our tests, it missed measured formation enthalpies by 0.05 eV per atom and volumes by 1.5% on average. Its competing phases and elements may have used any of our builds. Put on one zero, their energies agreed within 0.13 meV per atom in nine of ten, but about one magnetic run in fifty ended in another state."}, "notes": ["A learned potential took the relaxation's first steps, and DFT finished it. No distortion of lower symmetry was looked for, except any that an order of spins or orbitals brings, so the crystal may be unstable against one.", "The hull is built from a list of measured and predicted phases of these elements, in the same method. Most of those were relaxed by a learned potential and then loosely by DFT, which in a few left the potential's cell as it was.", "In our tests the cohesive energies of 22 transition metals missed by 0.4 eV per atom on average, and a compound carries its elements' errors in proportion.", "The states at the Fermi level are averaged over about 0.1 eV.", "A label such as Zr1 counts that element's sites, in the structure's order.", "The formation energy is relative to hcp Mg, ω-Zr (lower in r²SCAN than its usual form) and tetragonal In.", "Our list of phases has no other structure of this formula, so none was compared."], "structure": {"cell": {"a": 4.392, "b": 14.214, "c": 4.354}, "sites": [["Mg", "2a", 0, 0, 0], ["Zr", "4i", 0, 0.3315, 0], ["Zr", "4j", 0, 0.1694, 0.5], ["In", "2c", 0.5, 0, 0.5]], "relaxed_in": "r²SCAN", "before_relaxation": {"source": "a calculated one from the Alexandria database", "space_group": "Cmmm", "cell": {"a": 4.345, "b": 14.281, "c": 4.391}, "sites": [["Mg", "2a", 0, 0, 0], ["Zr", "4i", 0, 0.3308, 0], ["Zr", "4j", 0, 0.1689, 0.5], ["In", "2c", 0.5, 0, 0.5]]}}, "values": {"formation_energy_eV_per_atom": -0.174, "energy_above_hull_meV_per_atom": 32, "cohesive_energy_eV_per_atom": 4.65, "band_gap_eV": 0.0, "states_at_fermi_level_per_eV_per_atom": 0.82, "unenhanced_sommerfeld_coefficient_mJ_per_K2_per_mol_of_atoms": 1.92, "density_g_per_cm3": 6.16, "volume_Å3_per_atom": 22.65, "magnetic_order": "none", "dimensions_of_bonding": 3, "is_polar": false, "nearest_neighbours_Å": {"Mg–In": 3.09, "Zr–Zr": 3.09}, "neighbours": {"Mg": "4 In at 3.09 Å and 8 Zr at 3.25 Å [cuboctahedron]", "Zr1": "8 Zr (4 at 3.09, 2 at 3.17 and 2 at 3.19 Å), 2 In at 3.24 Å and 2 Mg at 3.25 Å [cuboctahedron]", "Zr2": "8 Zr (4 at 3.09 and 4 at 3.17 Å), 2 Mg at 3.25 Å and 2 In at 3.26 Å [cuboctahedron]", "In": "4 Mg at 3.09 Å and 8 Zr (4 at 3.24 and 4 at 3.26 Å) [cuboctahedron]"}, "lowest_mixture_of_other_formulas": [{"formula": "Zr3In", "space_group": "Pm-3m", "share_of_atoms": 0.667, "formation_energy_eV_per_atom": -0.298, "structure_is_from": "the Materials Project"}, {"formula": "MgZr", "space_group": "P4/nmm", "share_of_atoms": 0.333, "formation_energy_eV_per_atom": -0.023, "structure_is_from": "OQMD"}], "energy_above_that_mixture_meV_per_atom": 32}, "notes_on_the_results": {"notes": ["No lower state came from starting with parallel or opposed spins."]}, "run_times": {"relaxation_and_ground_state": ["The learned potential PET-MAD, first guess at the structure, which DFT may not use (6 atoms): 14 s on 4 vCPUs (AMD EPYC).", "r²SCAN single point, 16 runs: from 8 s (6 atoms, 240 k-points, light settings) to 20 s (6 atoms, 240 k-points, spin-polarised, light settings) on 4 vCPUs (AMD EPYC), summing to 4.2 min.", "r²SCAN relaxation (6 atoms, 270 k-points, 5 steps): 20 s on 4 vCPUs (AMD EPYC).", "r²SCAN single point with band energies (6 atoms, 336 k-points, bands at 286 k-points): 9 s on 16 vCPUs (AMD EPYC).", "Together these used 21 vCPU-minutes."]}}